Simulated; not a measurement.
{"formula": "Mg3Pd2Zn", "space_group": "P4/mmm", "property": "orbital make-up of the electronic states", "method": {"name": "r²SCAN, with Löwdin's projections of the states", "program": "our DFT code", "known_error": "In our tests on 61 crystals, our DFT code and VASP agreed within 0.05 eV on a centre and 1 point on a share nine times in ten, but another choice of orbitals often changes a share by 10 to 60% of itself, and typically moves a centre by 0.1 eV, or by 0.3 for an early metal's d and 0.7 for a metal's p."}, "notes": ["Our DFT code projects the states on free atoms' orbitals, made orthogonal by Löwdin's method, and our own script averages over energy, so counts and shares are approximate.", "A shell's centre is the mean energy of the middle 80% of its filled states, over all its element's atoms, and its marks are the means around their 10% and 90% points. Its count includes its share of the bonds, so a formally empty shell has one too.", "In our tests against measurement (in arXiv:1505.05245 and arXiv:2007.11150), r²SCAN put the d states of Zn and Cd 1.6 to 3.2 eV too high.", "Energies are from the Fermi level, and states are counted down to −12 eV, or −17 for Zn 3d. A shell may have gaps between its marks, so its centre is a mean and needn't be a level. Weight in a distant band can pull a mark far out, and the centre too.", "Densities of states are of both spins, and are converged to about 5%, except beside narrow peaks and in dips. Those at the Fermi level are averaged over about 0.1 eV, so beside a steep edge they take in its tail."], "caution": "Some of these results are doubtful; see the notes after them.", "values": {"filled_shells": {"Pd 4d": {"electrons_per_atom": 9.7, "centre_eV": -3.22, "lower_mark_eV": -4.4, "upper_mark_eV": -2.1}, "Zn 3d": {"electrons_per_atom": 10.0, "centre_eV": -7.59, "lower_mark_eV": -7.7, "upper_mark_eV": -7.4}}, "states_at_the_fermi_level_per_eV_per_atom": 0.33, "mean_states_per_eV_per_atom_in_ranges_from_the_fermi_level": {"−1.5 to 0 eV": 0.31, "−0.3 to 0 eV": 0.34, "0 to 0.3 eV": 0.29, "0 to 1.5 eV": 0.27}, "shares_at_the_fermi_level_percent": {"Pd 4d": 18, "the rest": 81}, "states_at_the_fermi_level_per_eV_per_atom_of_its_element": {"Pd 4d": 0.18, "Zn 3d": 0.004}}, "structure": {"cell": {"a": 3.152, "c": 9.787}, "sites": [["Mg", "1a", 0, 0, 0], ["Mg", "2g", 0, 0, 0.3229], ["Pd", "2h", 0.5, 0.5, 0.1638], ["Zn", "1d", 0.5, 0.5, 0.5]], "relaxed_in": "r²SCAN", "starting_structure": "a calculated one from the Alexandria database"}, "ground_state": {"method": "r²SCAN", "program": "our DFT code", "energy_above_hull_meV_per_atom": 30, "magnetic_order": "none"}, "notes_on_the_results": {"notes": ["Within 1.5 eV of the Fermi level the density of states, per eV and atom and averaged over about 0.1 eV, is highest (0.38) at the lower end of that range. Within 1.5 eV of the Fermi level it is lowest (0.25) at +1.25 eV.", "The rest of the states lies in shells that aren't named, such as most elements' outer s, or in no orbital, as between the atoms. At the Fermi level it is so large that the named shells are a poor description. Most metals' empty p shells aren't projected on, so their neighbours' counts and shares take in part of that weight."]}, "run_times": {"this_property": ["Our DFT code, r²SCAN single point with density of states (6 atoms, 484 k-points, 3,087-point k-mesh for the density of states): 26 s on 4 vCPUs (AMD EPYC)."]}}